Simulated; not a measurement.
{"formula": "SrSO4", "space_group": "Pnma", "property": "relaxed structure and ground state", "method": {"name": "r²SCAN", "program": "VASP 6.6.1", "in_general": "The crystal is relaxed with density functional theory in VASP, a plane-wave PAW code, using r²SCAN, a meta-GGA functional, with spin. DFT starts from a learned potential's guess (PET-MAD or PET-OMat) where that lies near the starting structure, and from the starting structure too where the guess goes far. A few collinear magnetic orders are tried wherever a moment survives, and the relaxation keeps the starting symmetry unless such an order lowers it. All this is at 0 K, for perfectly ordered crystals, without zero-point energy, spin–orbit coupling, a Hubbard U or long-range dispersion forces. VASP gives the energies, forces and stresses, and our own optimiser moves the atoms and the cell, with the stress corrected for the finite cutoff."}, "values": {"volume_Å3_per_atom": 12.82, "density_g_per_cm3": 3.97, "formation_energy_eV_per_atom": -2.422, "cohesive_energy_eV_per_atom": 5.08, "band_gap_eV": 7.0, "least_direct_gap_eV": 7.07, "magnetic_order": "none"}, "structure": {"cell": {"a": 8.357, "b": 5.351, "c": 6.88}, "sites": [["Sr", "4c", 0.1839, 0.25, 0.1571], ["S", "4c", 0.0631, 0.25, 0.6842], ["O", "4c", 0.1954, 0.25, 0.5424], ["O", "4c", 0.4062, 0.25, 0.9096], ["O", "8d", 0.0782, 0.0252, 0.8104]], "relaxed_in": "r²SCAN", "starting_structure": "a measured one from the Crystallography Open Database", "before_relaxation": {"space_group": "Pnma", "cell": {"a": 8.355, "b": 5.346, "c": 6.867}, "sites": [["Sr", "4c", 0.1839, 0.25, 0.1582], ["S", "4c", 0.062, 0.25, 0.685], ["O", "4c", 0.1929, 0.25, 0.5418], ["O", "4c", 0.4048, 0.25, 0.9077], ["O", "8d", 0.0778, 0.0256, 0.8107]]}}, "measured": ["Measured at an unlisted temperature: a = 8.355 Å, b = 5.346 Å and c = 6.867 Å (Jacobsen et al., The Canadian Mineralogist 36, 1053, 1998; COD 9004483). The relaxed volume is 0.3% larger. In the measured cell, the relaxed fractional coordinates put every atom within 0.03 Å of its measured place."], "notes_on_the_results": {"notes": ["Relaxed SrSO₄: space group Pnma, 24 atoms in the primitive cell, 12.82 Å³ per atom, 3.97 g/cm³", "Neighbours: Sr has 10 O at 2.52 to 2.97 Å [2 more O at 3.28 Å]. S has 4 O (1 at 1.46, 1 at 1.47 and 2 at 1.49 Å). O1 has 1 S at 1.47 Å and 3 Sr (1 at 2.65 and 2 at 2.97 Å). O2 has 1 S at 1.46 Å and 1 Sr at 2.52 Å. O3 has 1 S at 1.49 Å and 3 Sr (1 at 2.65, 1 at 2.69 and 1 at 2.81 Å).", "Formation energy: −2.422 eV per atom, from fcc Sr (space group Fm-3m, ferromagnetic in r²SCAN, unlike the real metal; the moments lower it by about 8 meV per atom), orthorhombic S₈ (space group Fddd) and O₂ molecules.", "Cohesive energy: 5.08 eV per atom, from free atoms. The elements' own are Sr 1.79, S 2.93, O 2.81.", "Magnetism: no moments survive from a start with parallel spins.", "Band gap (r²SCAN): 7.00 eV, indirect, from a point near k = (0, 0, 0.3) to Γ. At their nearest, the two edges' k-points lie 0.27 Å⁻¹ apart. The least direct gap is 7.07 eV, at Γ. Here k is in the reciprocal axes of the conventional cell."]}, "run_times": {"this_calculation": ["VASP, r²SCAN single point, 2 runs (24 atoms): 4.3 min (24 k-points, spin-polarised, light settings) and 4.8 min (72 k-points) on 4 vCPUs (AMD EPYC).", "The learned potential PET-OMat, finite-difference Hessian to precondition DFT's relaxation (24 atoms): 11 s on 4 vCPUs (AMD EPYC).", "VASP, r²SCAN relaxation (24 atoms, 24 k-points, 3 steps): 4.2 min on 16 vCPUs (AMD EPYC).", "VASP, r²SCAN single point with band energies (24 atoms, 36 k-points, bands at 104 k-points): 7.6 min on 16 vCPUs (AMD EPYC).", "Together these used 3.8 vCPU-hours."]}}